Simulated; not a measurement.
{"series": "Wet etching by H₃PO₄, with 3 further water molecules: MF₃–NH₂", "what_changes": "the element M", "about": "These values are gathered from the members' own records, and the series may have further members that aren't given here. A pair of members is compared in the methods that have both. The methods disagree on it if two put it in opposite orders, each by more than any stated margin, and it's otherwise too close to tell if one is within that margin. Signs are counted likewise. A percentage is null where the mean size is within the margin. Agreement between methods doesn't show that they're right.", "quantities": [{"quantity": "the free-energy barrier at 25 °C, in kJ/mol, as the largest rise from the separate reactants, their complex or an intermediate", "methods_and_checks": ["Each cluster is a free molecule, whose name gives the bond that breaks after a dash, or as atoms 1 and 2 of its SMILES, and one step's rate isn't a film's etch rate. The functionals' values are def2-TZVPD single points by PySCF 2.15.1, in SMD water unless another continuum is named, on B3LYP-D4's structures, which a learned potential proposed, and with B3LYP-D4's vibrations. Any CCSD(T) is Psi4 1.11's DLPNO, with MP2's correction to the basis limit and ωB97M-V's solvation. The separate reactants are the cluster alone, and the etchant with its waters, each at 1 mol/L but for water, which is pure. Every method's barrier is along the path whose top is the lowest found by ωB97M-V, though it may start from a minimum beside that path, and every method's highest free energy is on that same path, which needn't be the lowest by the other methods. These calculations missed their check against measurements. ωB97M-V's barriers are 13 kJ/mol (17%) off on average for molecules in water, and order 49 of 53 clearly different pairs rightly, but its differences are about as far off as the measured ones are large. Against films' etch rates it's 27 kJ/mol (30%) off for Si, Ge and their compounds, and 44 (54%) too low for metals' oxides. It orders only 24 of 35 clear pairs of films rightly, and wrongly makes nitride faster than silica in dilute HF, and Ge slower than Si in H₂O₂.", {"for": ["TiF₃–NH₂", "HfF₃–NH₂"], "about": "A metal starts with at most four neighbours here, fewer than it has in many solids, and so may react far more easily than its film. Its levels include its uptake of water, which is taken to be fast, so they aren't like for like with a nonmetal's. It can take up only the case's own few waters, which it shares with any second metal, so it may still have too few."}], "members": [{"member": "SiF₃–NH₂", "note": "Associative. Its record lists a doubt.", "ωB97M-V": 67.2, "PBE0-D3(BJ)": 67.2, "r²SCAN-D4": 65.6, "LC-ωPBE-D3(BJ)": 70.9, "ωB97M-V in C-PCM": 67.4}, {"member": "GeF₃–NH₂", "note": "Associative.", "ωB97M-V": 90.8, "PBE0-D3(BJ)": 89.4, "r²SCAN-D4": 90.2, "LC-ωPBE-D3(BJ)": 93.5, "ωB97M-V in C-PCM": 96.2}, {"member": "TiF₃–NH₂", "note": "Binding first.", "ωB97M-V": 50.6, "PBE0-D3(BJ)": 46.0, "r²SCAN-D4": 41.0, "LC-ωPBE-D3(BJ)": 50.6, "ωB97M-V in C-PCM": 46.4}, {"member": "HfF₃–NH₂", "note": "Binding first.", "ωB97M-V": 48.5, "PBE0-D3(BJ)": 55.5, "r²SCAN-D4": 49.5, "LC-ωPBE-D3(BJ)": 55.6, "ωB97M-V in C-PCM": 48.5}], "agreement": {"margin": 4.0, "all methods": {"on_each_member's_sign": {"agree": 4, "disagree": 0}, "on_each_pair's_order": {"agree": 5, "disagree": 0, "too_close_to_tell": 1}}, "PBE0-D3(BJ) against ωB97M-V": {"on_each_member's_sign": {"agree": 4, "disagree": 0}, "on_each_pair's_order": {"agree": 5, "disagree": 0, "too_close_to_tell": 1}, "mean_difference": 0.25, "mean_absolute_difference_as_percent_of_the_mean_size": 5.1, "mean_absolute_difference_in_changes_between_members_as_percent_of_their_mean_size": 25.2}, "r²SCAN-D4 against ωB97M-V": {"on_each_member's_sign": {"agree": 4, "disagree": 0}, "on_each_pair's_order": {"agree": 5, "disagree": 0, "too_close_to_tell": 1}, "mean_difference": -2.7, "mean_absolute_difference_as_percent_of_the_mean_size": 5.0, "mean_absolute_difference_in_changes_between_members_as_percent_of_their_mean_size": 22.9}, "LC-ωPBE-D3(BJ) against ωB97M-V": {"on_each_member's_sign": {"agree": 4, "disagree": 0}, "on_each_pair's_order": {"agree": 5, "disagree": 0, "too_close_to_tell": 1}, "mean_difference": 3.38, "mean_absolute_difference_as_percent_of_the_mean_size": 5.3, "mean_absolute_difference_in_changes_between_members_as_percent_of_their_mean_size": 15.5}, "ωB97M-V in C-PCM against ωB97M-V": {"on_each_member's_sign": {"agree": 4, "disagree": 0}, "on_each_pair's_order": {"agree": 5, "disagree": 0, "too_close_to_tell": 1}, "mean_difference": 0.35, "mean_absolute_difference_as_percent_of_the_mean_size": 3.8, "mean_absolute_difference_in_changes_between_members_as_percent_of_their_mean_size": 20.2}}}, {"quantity": "the path's highest free energy above the separate reactants at 25 °C, in kJ/mol", "methods_and_checks": ["Each cluster is a free molecule, whose name gives the bond that breaks after a dash, or as atoms 1 and 2 of its SMILES, and one step's rate isn't a film's etch rate. The functionals' values are def2-TZVPD single points by PySCF 2.15.1, in SMD water unless another continuum is named, on B3LYP-D4's structures, which a learned potential proposed, and with B3LYP-D4's vibrations. Any CCSD(T) is Psi4 1.11's DLPNO, with MP2's correction to the basis limit and ωB97M-V's solvation. The separate reactants are the cluster alone, and the etchant with its waters, each at 1 mol/L but for water, which is pure. Every method's barrier is along the path whose top is the lowest found by ωB97M-V, though it may start from a minimum beside that path, and every method's highest free energy is on that same path, which needn't be the lowest by the other methods. These calculations missed their check against measurements. ωB97M-V's barriers are 13 kJ/mol (17%) off on average for molecules in water, and order 49 of 53 clearly different pairs rightly, but its differences are about as far off as the measured ones are large. Against films' etch rates it's 27 kJ/mol (30%) off for Si, Ge and their compounds, and 44 (54%) too low for metals' oxides. It orders only 24 of 35 clear pairs of films rightly, and wrongly makes nitride faster than silica in dilute HF, and Ge slower than Si in H₂O₂.", {"for": ["TiF₃–NH₂", "HfF₃–NH₂"], "about": "A metal starts with at most four neighbours here, fewer than it has in many solids, and so may react far more easily than its film. Its levels include its uptake of water, which is taken to be fast, so they aren't like for like with a nonmetal's. It can take up only the case's own few waters, which it shares with any second metal, so it may still have too few."}], "members": [{"member": "SiF₃–NH₂", "ωB97M-V": 31.2, "PBE0-D3(BJ)": 27.2, "r²SCAN-D4": 23.9, "LC-ωPBE-D3(BJ)": 31.4, "ωB97M-V in C-PCM": 32.8}, {"member": "GeF₃–NH₂", "ωB97M-V": 29.0, "PBE0-D3(BJ)": 24.5, "r²SCAN-D4": 23.3, "LC-ωPBE-D3(BJ)": 29.9, "ωB97M-V in C-PCM": 32.8}, {"member": "TiF₃–NH₂", "ωB97M-V": -67.6, "PBE0-D3(BJ)": -64.7, "r²SCAN-D4": -75.7, "LC-ωPBE-D3(BJ)": -65.9}, {"member": "HfF₃–NH₂", "ωB97M-V": -141.1, "PBE0-D3(BJ)": -112.1, "r²SCAN-D4": -136.3, "LC-ωPBE-D3(BJ)": -131.7, "ωB97M-V in C-PCM": -164.1}]}, {"quantity": "the free energy of the whole reaction with the neutral reagent, between separate molecules with no explicit water at 25 °C, in kJ/mol", "methods_and_checks": ["Each cluster is a free molecule, whose name gives the bond that breaks after a dash, or as atoms 1 and 2 of its SMILES, and one step's rate isn't a film's etch rate. The functionals' values are def2-TZVPD single points by PySCF 2.15.1, in SMD water unless another continuum is named, on B3LYP-D4's structures, which a learned potential proposed, and with B3LYP-D4's vibrations. Any CCSD(T) is Psi4 1.11's DLPNO, with MP2's correction to the basis limit and ωB97M-V's solvation. The separate reactants are the cluster alone, and the etchant with its waters, each at 1 mol/L but for water, which is pure.", "Against eight measured equilibria, ωB97M-V's net reactions are 28 kJ/mol (109%) too favourable for the four in which HF replaces a borate's OH, and 6 (47%) off on average for the rest."], "members": [{"member": "SiF₃–NH₂", "ωB97M-V": -6.7, "PBE0-D3(BJ)": -5.2, "r²SCAN-D4": -9.7, "LC-ωPBE-D3(BJ)": -4.1, "CCSD(T)": -10.6, "ωB97M-V in C-PCM": -12.3}, {"member": "GeF₃–NH₂", "ωB97M-V": 24.1, "PBE0-D3(BJ)": 25.8, "r²SCAN-D4": 21.4, "LC-ωPBE-D3(BJ)": 25.0, "CCSD(T)": 24.9, "ωB97M-V in C-PCM": 20.7}, {"member": "TiF₃–NH₂", "ωB97M-V": -41.4, "PBE0-D3(BJ)": -42.9, "r²SCAN-D4": -46.7, "LC-ωPBE-D3(BJ)": -46.3, "CCSD(T)": -40.6, "ωB97M-V in C-PCM": -37.9}, {"member": "HfF₃–NH₂", "ωB97M-V": -80.7, "PBE0-D3(BJ)": -78.2, "r²SCAN-D4": -79.7, "LC-ωPBE-D3(BJ)": -84.5, "CCSD(T)": -84.9, "ωB97M-V in C-PCM": -65.0}], "agreement": {"margin": 4.0, "all methods": {"on_each_member's_sign": {"agree": 4, "disagree": 0}, "on_each_pair's_order": {"agree": 6, "disagree": 0}}, "PBE0-D3(BJ) against ωB97M-V": {"on_each_member's_sign": {"agree": 4, "disagree": 0}, "on_each_pair's_order": {"agree": 6, "disagree": 0}, "mean_difference": 1.05, "mean_absolute_difference_as_percent_of_the_mean_size": 4.7, "mean_absolute_difference_in_changes_between_members_as_percent_of_their_mean_size": 3.5}, "r²SCAN-D4 against ωB97M-V": {"on_each_member's_sign": {"agree": 4, "disagree": 0}, "on_each_pair's_order": {"agree": 6, "disagree": 0}, "mean_difference": -2.5, "mean_absolute_difference_as_percent_of_the_mean_size": 7.8, "mean_absolute_difference_in_changes_between_members_as_percent_of_their_mean_size": 5.5}, "LC-ωPBE-D3(BJ) against ωB97M-V": {"on_each_member's_sign": {"agree": 4, "disagree": 0}, "on_each_pair's_order": {"agree": 6, "disagree": 0}, "mean_difference": -1.3, "mean_absolute_difference_as_percent_of_the_mean_size": 8.0, "mean_absolute_difference_in_changes_between_members_as_percent_of_their_mean_size": 7.8}, "CCSD(T) against ωB97M-V": {"on_each_member's_sign": {"agree": 4, "disagree": 0}, "on_each_pair's_order": {"agree": 6, "disagree": 0}, "mean_difference": -1.63, "mean_absolute_difference_as_percent_of_the_mean_size": 6.3, "mean_absolute_difference_in_changes_between_members_as_percent_of_their_mean_size": 5.6}, "ωB97M-V in C-PCM against ωB97M-V": {"on_each_member's_sign": {"agree": 4, "disagree": 0}, "on_each_pair's_order": {"agree": 6, "disagree": 0}, "mean_difference": 2.55, "mean_absolute_difference_as_percent_of_the_mean_size": 18.4, "mean_absolute_difference_in_changes_between_members_as_percent_of_their_mean_size": 20.3}}}]}